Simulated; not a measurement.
{"formula": "BaSrTi2O6", "space_group": "I4mm", "property": "Raman spectrum", "method": {"name": "harmonic modes at Γ, from force constants, Born charges and Raman tensors by perturbation theory in r²SCAN, with Placzek's formula for a powder's areas at 532 nm and 300 K, off resonance", "program": "The DFT code, with our own scripts for the modes, their symmetries and their areas", "known_error": "In our tests on 40 insulators, half of 110 measured Raman lines were met within 1.4%, and nine in ten within 7%; none of those crystals had an imaginary mode at Γ."}, "notes": ["Strongest means of largest area. Widths aren't calculated, and a narrow line may stand taller.", "A mode whose frequency is imaginary or zero has no Raman strength.", "Only a few kinds of bond are examined in naming a mode's motion, so it may also stretch others.", "Polar modes are given at their transverse frequencies, with only the Raman area that is scattered within about 15 cm⁻¹ of those. Their longitudinal and oblique waves scatter at other frequencies, and are left out of the lines, the total and the shares.", "A negative frequency is an imaginary one.", "The remaining notes are on the crystal's structure and ground state.", "The gap in r²SCAN is typically 20 to 30% too narrow, by our tests."], "caution": "Some of these results are doubtful; see the notes after them.", "values": {"lines_allowed_by_symmetry": 18, "strongest_line_cm-1": null, "strongest_line_percent_of_area": null, "strongest_line_efficiency_1e-9_per_cm_per_sr": null, "total_efficiency_1e-9_per_cm_per_sr": null, "lines": [{"frequency_cm-1": -93, "symmetry": "E", "area_percent_of_strongest": null, "kinetic_energy_and_motion": "O 59%, Ti 38%; stretches Ti–O"}, {"frequency_cm-1": 111, "symmetry": "E", "area_percent_of_strongest": null, "kinetic_energy_and_motion": "O 99%"}, {"frequency_cm-1": 112, "symmetry": "B2", "area_percent_of_strongest": null, "kinetic_energy_and_motion": "O 100%"}, {"frequency_cm-1": 119, "symmetry": "A1", "area_percent_of_strongest": null, "kinetic_energy_and_motion": "Sr 77%"}, {"frequency_cm-1": 132, "symmetry": "E", "area_percent_of_strongest": null, "kinetic_energy_and_motion": "Sr 74%, Ba 16%"}, {"frequency_cm-1": 166, "symmetry": "A1", "area_percent_of_strongest": null, "kinetic_energy_and_motion": "Ba 54%, O 31%"}, {"frequency_cm-1": 172, "symmetry": "E", "area_percent_of_strongest": null, "kinetic_energy_and_motion": "Ba 51%, Ti 28%, O 20%"}, {"frequency_cm-1": 291, "symmetry": "B2", "area_percent_of_strongest": null, "kinetic_energy_and_motion": "O 100%"}, {"frequency_cm-1": 295, "symmetry": "E", "area_percent_of_strongest": null, "kinetic_energy_and_motion": "O 100%"}, {"frequency_cm-1": 296, "symmetry": "A1", "area_percent_of_strongest": null, "kinetic_energy_and_motion": "Ti 60%, O 38%; stretches Ti–O"}, {"frequency_cm-1": 301, "symmetry": "B1", "area_percent_of_strongest": null, "kinetic_energy_and_motion": "Ti 61%, O 39%; stretches Ti–O"}, {"frequency_cm-1": 414, "symmetry": "E", "area_percent_of_strongest": null, "kinetic_energy_and_motion": "Ti 88%"}, {"frequency_cm-1": 435, "symmetry": "E", "area_percent_of_strongest": null, "kinetic_energy_and_motion": "O 88%"}, {"frequency_cm-1": 445, "symmetry": "A1", "area_percent_of_strongest": null, "kinetic_energy_and_motion": "O 100%"}, {"frequency_cm-1": 498, "symmetry": "E", "area_percent_of_strongest": null, "kinetic_energy_and_motion": "O 99%; stretches Ti–O"}, {"frequency_cm-1": 540, "symmetry": "A1", "area_percent_of_strongest": null, "kinetic_energy_and_motion": "O 99%; stretches Ti–O"}, {"frequency_cm-1": 566, "symmetry": "B1", "area_percent_of_strongest": null, "kinetic_energy_and_motion": "O 63%, Ti 37%; stretches Ti–O"}, {"frequency_cm-1": 803, "symmetry": "B1", "area_percent_of_strongest": null, "kinetic_energy_and_motion": "O 98%; stretches Ti–O"}], "optical_modes_by_where_symmetry_allows_them": {"Raman": "3B1 + 2B2", "Raman and infrared": "5A1 + 8E", "neither Raman nor infrared": "A2"}, "mean_electronic_permittivity": 5.5}, "measured": ["Measured on Ba0.5Sr0.5TiO3 (alloy, Pm-3m): electronic permittivity 5.72 (298 K, square of refractive index, film deposited at 40% OMR, refractive index squared)."], "structure": {"cell": {"a": 5.574, "c": 8.021}, "sites": [["Ba", "2a", 0, 0, 0], ["Sr", "2a", 0, 0, 0.4944], ["Ti", "4b", 0, 0.5, 0.2428], ["O", "4b", 0, 0.5, 0.0125], ["O", "8c", 0.2489, 0.2489, 0.2593]], "relaxed_in": "r²SCAN", "starting_structure": "an ordered model of a disordered alloy, made by putting other elements into a structure from the Materials Project or the Crystallography Open Database and relaxing it with the learned potential PET-OMat"}, "ground_state": {"method": "r²SCAN", "program": "dft", "energy_above_hull_meV_per_atom": 10, "magnetic_order": "none"}, "notes_on_the_results": {"notes": ["By the unsettled areas, the line of largest area above 50 cm⁻¹, at 296 cm⁻¹ and of symmetry A1, has an efficiency of 886 × 10⁻⁹ per cm and steradian, and 32% of the area of all the transverse lines above 50 cm⁻¹. Together, they have 2727 × 10⁻⁹ per cm and steradian.", "The line at 540 cm⁻¹ is 70% as strong as the strongest, so the calculation's error could make them change places.", "A spectrum might not resolve the strongest and the line at 295.3 cm⁻¹. As one line, they would have an efficiency of 1286 × 10⁻⁹ per cm and steradian, but only vibrations that symmetry makes equal count as one line here.", "No strongest line or area counts as a value, since the structure is unstable as calculated.", "In the vibration at 296 cm⁻¹, with the largest move of an atom taken as 0.1 Å, the first-order changes of length include −0.16 to +0.16 Å for Ti–O (1.85 to 2.16 Å long, and changing most at 1.85), −0.06 to +0.06 Å for Sr–O (2.72 to 2.90 Å long, and changing most at 2.90) and −0.06 to +0.05 Å for Ba–O (2.77 to 2.86 Å long, and changing most at 2.86).", "With a least direct gap of only 2.26 eV in r²SCAN, the Raman strengths are rough, and in our test a gap of 1.2 eV gave ZnO the wrong strongest line. They grow fast as a gap narrows, so any error in the gap shows in them, and a laser of 2.33 eV that is near the real gap, or above it, gives other strengths, by resonance.", "An imaginary frequency means that in r²SCAN the crystal would distort along that vibration. Moving the atoms along the vibration at 93i cm⁻¹ would lower the space group to Cm, or further, depending on how its components are combined.", "Its harmonic spectrum, by frozen waves, has a mode of 92i cm⁻¹ at Γ, so the crystal may distort at 0 K, and all of this is for the undistorted structure."]}, "run_times": {"this_property": ["r²SCAN DFPT Γ-point phonons, permittivity and Born charges with their ground state (10 atoms, 5×5×5 k-mesh, further k-points of its own for the field's response): 17 s on 16 vCPUs (AMD EPYC).", "r²SCAN DFPT Raman tensors and χ⁽²⁾ with their ground state (10 atoms, 4×4×4 k-mesh, 5×5×5 k-mesh for the density and further k-points of its own for the field's response): 39 s on 16 vCPUs (AMD EPYC).", "Together these used 15 vCPU-minutes."]}}